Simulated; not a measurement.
{"formula": "IrAsS", "space_group": "Pmn2_1", "property": "effective masses", "method": {"name": "r²SCAN without spin–orbit coupling or phonons, as the bare bands' conductivity masses, averaged over each edge's carriers at 300 K", "program": "The DFT code and BoltzTraP2 26.3.1", "known_error": "In our tests against HSE06 with spin–orbit coupling, r²SCAN's mean masses were 8% off for the electrons of 12 semiconductors and 13% off for the holes of nine, which were mostly too light."}, "notes": ["A carrier's mass is the harmonic mean over directions.", "The distance to the next band is the least at one k-point, among the states within 0.1 eV of the edge.", "Spin–orbit coupling on its heavy atoms can change the masses markedly.", "Coordinates of k are in the reciprocal axes of the conventional cell.", "The remaining notes are on the crystal's structure and ground state.", "The gap in r²SCAN is typically 20 to 30% too narrow, by our tests."], "structure": {"cell": {"a": 3.707, "b": 4.712, "c": 5.813}, "sites": [["Ir", "2a", 0, 0.246, 0], ["As", "2a", 0, 0.4565, 0.3793], ["S", "2a", 0, 0.0562, 0.6189]], "relaxed_in": "r²SCAN", "starting_structure": "a calculated one from the Open Quantum Materials Database"}, "values": {"electron_mass_mₑ": 0.6, "electron_masses_by_direction_mₑ": {"along c": 0.45, "along b": 0.67, "along a": 0.77}, "electron_density_of_states_mass_mₑ": 1.2, "effective_density_of_conduction_states_at_300_K_per_cm3": 3.4e+19, "conduction_bottom_at": "zone-boundary point k = (0.5, 0, 0.5)", "distance_to_the_next_conduction_band_eV": 0.0, "hole_mass_mₑ": 0.53, "hole_masses_by_direction_mₑ": {"along b": 0.43, "along a": 0.51, "along c": 0.71}, "hole_density_of_states_mass_mₑ": 0.8, "effective_density_of_valence_states_at_300_K_per_cm3": 1.8e+19, "valence_top_at": "near k = (0, 0.42, 0)", "distance_to_the_next_valence_band_eV": 0.32}, "ground_state": {"method": "r²SCAN", "program": "dft", "energy_above_hull_meV_per_atom": 39, "magnetic_order": "none"}, "notes_on_the_results": {"notes": ["Two bands meet at the conduction bottom, to within 5 meV.", "The remaining notes are on the crystal's structure and ground state.", "The crystal lies 39 meV per atom above another structure of this formula, one built by analogy with a form of IrSbS, in space group Pca2_1."]}, "run_times": {"this_property": ["r²SCAN single point with band energies, 6 runs (6 atoms, 90 k-points): from 9 s (bands at 38 k-points) to 19 s (bands at 320 k-points) on 4 vCPUs (AMD EPYC), summing to 89 s.", "BoltzTraP2, band interpolation and Boltzmann transport (6 atoms, 4 bands, 625 irreducible k-points): 35 s on 4 vCPUs (AMD EPYC).", "Together these used 8.3 vCPU-minutes."]}}